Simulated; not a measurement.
{"material": "TaSi₂ on O-terminated diamond(111)", "family": "contacts to diamond", "design": {"semiconductor": "diamond", "face": "(111)", "contact": "TaSi2", "termination": "O"}, "name": "TaSi₂ on O-terminated diamond(111)", "semiconductor": "diamond", "semiconductor_face": "(111)", "contact": "TaSi2", "contact_structure": "CrSi₂ type", "contact_space_group": "P6_222", "spin": "none, so any magnetic order is left out", "terminating_element": "O", "segregated_element": null, "method": "Periodic cells of alternating semiconductor and contact, each with two interfaces and its own orientation of the contact, which takes the strain. The learned potential PET-MAD chose each cell's endings and arrangement. Our DFT code then relaxed all but the semiconductor's middle in r²SCAN (PAW, 480 eV). A barrier joins r²SCAN's Fermi level to the bulk's HSE06 band edges through the electrostatic potential in that middle, with spin–orbit coupling in the valence edge. It and the interface energy are means of the cell's two interfaces. The interface energy is against the bulk semiconductor and the strained contact, whose strain energy is the learned potential's, at the chemical potentials given, which are in the middle of any range that is left free, and against the pure element for any added atoms. That with no reservoir has each cell at the potentials that favour it least, of those that the two crystals allow. A relaxation has settled once its forces are under 0.12 eV/Å and the next step promises under 0.03 eV, or once they are under 0.35 eV/Å and two steps have gained under 0.03 eV.", "check_against_measurements": {"summary": "This method failed its comparison with measurements on such contacts. Against published hole barriers of 38 contacts on bare or terminated diamond, it was 0.62 eV off (root mean square), and 0.31 eV too high on average. The difference between two contacts or terminations was 0.66 eV off, which ties with the 0.67 eV of predicting none. Compounds and interface energies are unchecked. That comparison came before terminated faces were made to keep their order, and a rerun of most of those cases was no better. The calculated gap is 5.30 eV, against a measured 5.47 (as quoted by Baumann and Nemanich, Journal of Applied Physics 83, 2072, 1998). So these values are this method's, and aren't known to be a real contact's.", "properties": {}}, "notes": ["with one cell, the barrier is that of the arrangement found, and another search could give a different one", "the interface energy includes the added atoms' binding, against their own gas or crystal, so it can be negative", "every interface is clean and at 0 K; the search lets the outer 3 to 4 Å of each crystal mix, which for a reactive metal can take up most or all of the contact, as that may be only 11 Å thick", "the search is short and can miss the lowest arrangement, and the barriers have no image lowering or band bending", "the k-mesh is shifted to leave out the zone's centre, so states at a band's very edge aren't sampled; a negative barrier means that the Fermi level lies in the band, and its size is rough", "VASP supplied the band edges' small steps from the k-mesh to the true extrema, and the spin–orbit shift", "each face has one terminating atom for each of its outer atoms, and the search favoured arrangements that keep that layer on it under the contact"], "electron_barrier_eV": 2.65, "hole_barrier_eV": 2.65, "hse06_band_gap_eV": 5.3, "interface_energy_J_per_m2": -2.87, "interface_energy_with_no_reservoir_J_per_m2": -2.87, "values_are": "means over the cells", "cells_without_a_result": 0, "barrier_standard_error_eV": 0.52, "barrier_standard_error_is": "from the 0.52 eV by which such a contact's cells usually scatter", "chemical_potentials_against_the_elements_eV": {"C": 0.0, "Ta": -0.69, "Si": -0.35}, "cells": [{"contact_face": "(0001)", "contact_strains_percent": [5.4, 5.4], "area_angstrom2": 22.0, "formula": "C72O8Si16Ta8", "electron_barrier_eV": 2.65, "hole_barrier_eV": 2.65, "interface_energy_J_per_m2": -2.87, "k_mesh": [6, 6, 1], "largest_force_eV_per_angstrom": 0.287, "relaxation_settled": true, "thickest_mixed_layer_angstrom": 0.0, "contact_atoms": 24, "contact_atoms_over_3.6_angstrom_from_the_semiconductors": 18, "structure_from_the_learned_potential": {"lattice_angstrom": [[5.035, 0.0, 0.0], [-2.518, 4.361, 0.0], [-1.233, -0.742, 38.153]], "species": ["Si", "Si", "Ta", "Si", "Ta", "Si", "O", "O", "O", "O", "C", "C", "C", "C", "C", "C", "C", "C", "C", "C", "C", "C", "C", "C", "C", "C", "C", "C", "C", "C", "C", "C", "C", "C", "C", "C", "C", "C", "C", "C", "C", "C", "C", "C", "C", "C", "C", "C", "C", "C", "C", "C", "C", "C", "C", "C", "C", "C", "C", "C", "C", "C", "C", "C", "C", "C", "C", "C", "C", "C", "C", "C", "C", "C", "C", "C", "C", "C", "C", "C", "C", "C", "O", "O", "O", "O", "Si", "Ta", "Si", "Ta", "Si", "Si", "Si", "Ta", "Si", "Ta", "Si", "Si", "Ta", "Si", "Si", "Si", "Ta", "Si"], "cartesian_positions_angstrom": [[3.428, 2.321, -14.864], [0.955, 0.921, -14.764], [0.776, 3.894, -14.59], [2.341, 2.933, -12.797], [-0.319, 1.641, -12.764], [2.475, 0.032, -12.02], [1.107, 0.805, -11.297], [2.454, 2.955, -11.138], [-0.166, 3.003, -11.017], [3.611, 0.825, -11.009], [0.668, 1.071, -9.956], [1.924, 3.254, -9.939], [4.31, 0.416, -9.876], [0.538, 2.608, -9.88], [1.232, 0.742, -8.523], [2.485, 2.923, -8.515], [3.811, 0.708, -8.442], [0.036, 2.884, -8.441], [2.514, 1.454, -8.065], [-1.262, 3.634, -8.067], [-0.001, 1.451, -7.875], [1.262, 3.633, -7.871], [2.51, 1.452, -6.454], [-1.265, 3.635, -6.455], [0.004, 1.452, -6.382], [1.263, 3.632, -6.381], [3.765, 2.182, -5.923], [2.51, 0.001, -5.918], [0.006, -0.002, -5.891], [1.266, 2.177, -5.895], [-1.265, 2.178, -4.37], [2.513, 0.002, -4.369], [-2.511, 4.359, -4.357], [1.269, 2.177, -4.36], [1.263, 0.726, -3.845], [0.0, 2.905, -3.859], [3.775, 0.723, -3.856], [2.522, 2.908, -3.842], [1.259, 0.727, -2.313], [0.0, 2.907, -2.313], [3.777, 0.727, -2.313], [2.518, 2.907, -2.313], [2.518, 1.454, -1.799], [1.259, 3.634, -1.799], [0.0, 1.454, -1.799], [-1.259, 3.634, -1.799], [2.518, 1.454, -0.257], [1.259, 3.634, -0.257], [0.0, 1.454, -0.257], [-1.259, 3.634, -0.257], [-1.259, 2.18, 0.257], [-2.518, 4.361, 0.257], [1.259, 2.18, 0.257], [0.0, 4.361, 0.257], [-1.259, 2.18, 1.799], [-2.518, 4.361, 1.799], [1.259, 2.18, 1.799], [0.0, 4.361, 1.799], [0.0, 2.907, 2.313], [1.259, 0.727, 2.313], [2.518, 2.907, 2.313], [3.777, 0.727, 2.313], [0.001, 2.912, 3.843], [1.269, 0.729, 3.858], [2.525, 2.908, 3.857], [3.777, 0.734, 3.848], [1.265, 3.634, 4.344], [0.012, 1.455, 4.337], [-1.258, 3.641, 4.387], [2.517, 1.459, 4.389], [0.011, 1.456, 5.836], [1.264, 3.639, 5.841], [-1.256, 3.638, 5.996], [2.526, 1.461, 5.996], [5.0, 0.028, 6.428], [1.232, 2.205, 6.435], [0.028, 4.352, 6.439], [-1.224, 2.17, 6.436], [0.531, 4.069, 7.85], [-0.727, 1.878, 7.851], [4.44, 0.349, 7.886], [0.673, 2.535, 7.901], [2.369, 0.089, 8.996], [3.63, 2.267, 9.003], [4.98, 0.022, 9.08], [1.135, 2.279, 9.239], [2.462, 1.474, 9.993], [-0.3, 3.073, 10.729], [-0.062, 0.19, 10.741], [3.31, 0.962, 12.56], [0.941, 2.308, 12.734], [-1.569, 3.817, 12.823], [2.126, 0.274, 14.862], [2.111, 3.12, 14.878], [-0.365, 1.625, 14.811], [-0.399, 3.113, 16.98], [2.058, 1.637, 17.006], [4.702, 0.262, 16.991], [3.377, 0.935, 19.134], [0.845, 2.306, 19.127], [-1.666, 3.906, 19.113], [2.069, 0.166, 21.247], [2.111, 3.111, 21.242], [-0.346, 1.645, 21.306]]}, "structure_relaxed_in_r2scan": {"lattice_angstrom": [[5.035, 0.0, 0.0], [-2.518, 4.361, 0.0], [-1.218, -0.665, 38.196]], "species": ["Si", "Si", "Ta", "Si", "Ta", "Si", "O", "O", "O", "O", "C", "C", "C", "C", "C", "C", "C", "C", "C", "C", "C", "C", "C", "C", "C", "C", "C", "C", "C", "C", "C", "C", "C", "C", "C", "C", "C", "C", "C", "C", "C", "C", "C", "C", "C", "C", "C", "C", "C", "C", "C", "C", "C", "C", "C", "C", "C", "C", "C", "C", "C", "C", "C", "C", "C", "C", "C", "C", "C", "C", "C", "C", "C", "C", "C", "C", "C", "C", "C", "C", "C", "C", "O", "O", "O", "O", "Si", "Ta", "Si", "Ta", "Si", "Si", "Si", "Ta", "Si", "Ta", "Si", "Si", "Ta", "Si", "Si", "Si", "Ta", "Si"], "cartesian_positions_angstrom": [[3.416, 2.186, -14.891], [1.064, 0.92, -14.746], [0.878, 3.789, -14.643], [2.462, 2.972, -12.792], [-0.342, 1.663, -12.737], [2.468, 0.034, -12.09], [1.132, 0.801, -11.288], [2.491, 2.932, -11.115], [-0.133, 3.012, -11.032], [3.614, 0.8, -11.026], [0.671, 1.071, -9.976], [1.926, 3.252, -9.948], [4.305, 0.413, -9.892], [0.539, 2.611, -9.893], [1.234, 0.75, -8.538], [2.481, 2.934, -8.516], [3.807, 0.714, -8.449], [0.026, 2.891, -8.452], [2.512, 1.465, -8.064], [-1.268, 3.644, -8.066], [-0.002, 1.458, -7.884], [1.25, 3.64, -7.877], [2.515, 1.449, -6.454], [-1.259, 3.631, -6.456], [0.004, 1.451, -6.388], [1.258, 3.632, -6.389], [3.77, 2.181, -5.923], [2.51, -0.001, -5.919], [0.006, -0.006, -5.898], [1.265, 2.177, -5.897], [-1.262, 2.18, -4.371], [2.513, -0.002, -4.372], [-2.512, 4.354, -4.362], [1.264, 2.176, -4.361], [1.261, 0.723, -3.852], [0.0, 2.906, -3.857], [3.775, 0.722, -3.86], [2.519, 2.904, -3.849], [1.259, 0.727, -2.313], [0.0, 2.907, -2.313], [3.777, 0.727, -2.313], [2.518, 2.907, -2.313], [2.518, 1.454, -1.799], [1.259, 3.634, -1.799], [0.0, 1.454, -1.799], [-1.259, 3.634, -1.799], [2.518, 1.454, -0.257], [1.259, 3.634, -0.257], [0.0, 1.454, -0.257], [-1.259, 3.634, -0.257], [-1.259, 2.18, 0.257], [-2.518, 4.361, 0.257], [1.259, 2.18, 0.257], [0.0, 4.361, 0.257], [-1.259, 2.18, 1.799], [-2.518, 4.361, 1.799], [1.259, 2.18, 1.799], [0.0, 4.361, 1.799], [0.0, 2.907, 2.313], [1.259, 0.727, 2.313], [2.518, 2.907, 2.313], [3.777, 0.727, 2.313], [-0.004, 2.913, 3.848], [1.263, 0.73, 3.86], [2.519, 2.906, 3.862], [3.77, 0.735, 3.85], [1.26, 3.637, 4.341], [0.002, 1.456, 4.338], [-1.264, 3.641, 4.395], [2.513, 1.458, 4.395], [0.005, 1.452, 5.836], [1.263, 3.633, 5.838], [-1.263, 3.637, 5.995], [2.517, 1.457, 5.994], [4.997, 0.024, 6.422], [1.228, 2.2, 6.434], [0.024, 4.349, 6.438], [-1.233, 2.168, 6.439], [0.528, 4.072, 7.856], [-0.74, 1.873, 7.858], [4.437, 0.349, 7.881], [0.659, 2.532, 7.906], [2.379, 0.116, 8.992], [3.618, 2.247, 8.998], [5.009, 0.02, 9.046], [1.132, 2.265, 9.219], [2.448, 1.492, 10.047], [-0.35, 3.096, 10.691], [-0.056, 0.07, 10.728], [3.45, 0.972, 12.595], [0.993, 2.25, 12.7], [-1.454, 3.932, 12.838], [2.275, 0.237, 14.883], [2.237, 3.095, 14.867], [-0.251, 1.648, 14.815], [-0.267, 3.099, 17.014], [2.148, 1.62, 17.014], [4.857, 0.248, 16.981], [3.512, 0.92, 19.135], [0.991, 2.268, 19.168], [-1.554, 3.929, 19.136], [2.23, 0.146, 21.265], [2.253, 3.115, 21.283], [-0.261, 1.631, 21.333]]}}], "run_times": ["structure search with the learned potential PET-MAD (104 atoms): 852 s on 16 vCPUs (AMD EPYC).", "r²SCAN relaxation in our DFT code (104 atoms): 158 s on 16 vCPUs (AMD EPYC).", "r²SCAN single point in our DFT code (104 atoms): 152 s on 16 vCPUs (AMD EPYC)."]}